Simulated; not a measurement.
{"property": "migration barrier of a dopant or an impurity", "host": "SnO", "host_structure": "tetragonal", "guest": "B", "defect": "interstitial B", "charge": 1, "unpaired_electrons": 0, "choice_of_charge": "A rough first look in r²SCAN tried the charges +3, +1 and −1, and set aside −1, for which it had no lowest form that held its carriers. This one was taken as the lowest of the rest over part of the gap. It needn't be the stable one at a given Fermi level.", "definition": "The highest point of the lowest path that was found on which the guest can travel without end in at least one direction, counted from the defect's lowest form (a form is a relaxed local minimum), at a fixed charge and spin. As for diffusion in equilibrium, the path needn't pass through that form, though a guest that starts there has to get out of it first. The guest may take a host atom's site while that atom stays beside it (within 3.3 Å for the lowest form, unless the path has a lower one, and about 4.7 Å on the way, or 0.3 Å more in the larger cell). It leaves out the energy to form the defect, and any trapping at others.", "method": "Plane-wave PAW DFT in our DFT code, on the host's r²SCAN lattice, with the supercell fixed and all atoms free. Forms were relaxed from many starts and joined by climbing-image elastic bands, in r²SCAN at 420 eV, in 64 sites with one mean-value k-point. The search then went on from its low forms and hops in 216 sites with one mean-value k-point. In all it took 148 relaxations and 139 bands in r²SCAN. r²SCAN's barrier is from single points on the deciding structures, at 520 eV with 2×2×2 k-points. HSE06's adds to each of those the change from r²SCAN to HSE06 in the 64-site cell, where both relaxed the forms and the bands. HSE06 had no search of its own. The barrier has no spin polarisation. Single points at 420 eV, with the searches' k-points, then tested the lowest form and the highest saddle against r²SCAN's triplet and, if that lay under 2.5 eV above, against a start with opposite spins. Warnings about magnetism can come from those. A charged cell has a uniform background, and no correction, which would nearly cancel in a barrier. There is no zero-point, thermal, spin–orbit or added dispersion term.", "known_errors": "Against measured barriers of interstitials, r²SCAN missed 13 in covalent semiconductors, mostly silicon, by 0.11 eV on average (at worst 0.75 too low); 5 of H, Li and He in TiO₂, SnO₂ and In₂O₃ by 0.42 eV on average (at worst 1.15 too low); and 10 loosely measured ones, most in nitrides, by 0.43 eV on average (at worst 1.15 too low). HSE06 did about as well. None was of a halogen or in HfO₂, ZrO₂ or Al₂O₃, and a measured barrier can include trapping or be along a harder direction. The search can miss a lower form or path. A second one, with other random starts and twice the effort, moved 3 of 97 barriers by over 0.1 eV. VASP, on the same structures, came within 0.02 eV of 18 r²SCAN barriers of closed-shell defects in hosts with a gap, on average, and 0.11 at worst.", "doubts": ["Some of these results are doubtful; see the notes after them."], "migration_barrier_eV": {"r2SCAN": 1.33, "HSE06": 1.3}, "r2SCAN_barrier_is_for_travel": "within the (0 0 1) plane", "directions": {"about": "These are r²SCAN's as relaxed, and those by extent count from form A. Directions and planes are in the conventional cell, and stand for their equivalents, which together may span more dimensions than one path does. All but the lowest had a lighter search, and so are upper bounds.", "r2SCAN_barriers_by_extent_of_travel_eV": {"within the (0 0 1) plane": 1.32, "in all three dimensions": 3.27}}, "path": {"about": "Structures and energies here are r²SCAN's as relaxed, before the final single points, and energies count from form A. A letter stands for all of a form's copies by symmetry, and a hop may be taken either way. Up to five of the lowest forms are listed, with those on the path. Other atoms than those named may lie well off their sites.", "forms": {"A": {"r2SCAN_energy_eV": 0.0, "is": "B between the sites. Nearest to the guest are 2 O at 1.36 to 1.37 Å."}, "B": {"r2SCAN_energy_eV": 0.09, "is": "B between the sites. Nearest to the guest are 3 O at 1.36 to 1.39 Å."}, "C": {"r2SCAN_energy_eV": 0.2, "is": "B between the sites, with a displaced O atom 1.3 Å from it, and a host atom on another element's site. Nearest to the guest are 3 O at 1.34 to 1.39 Å."}, "D": {"r2SCAN_energy_eV": 0.4, "is": "B between the sites, with a displaced O atom 1.4 Å from it. Nearest to the guest are 3 O at 1.35 to 1.38 Å."}, "E": {"r2SCAN_energy_eV": 0.47, "is": "B between the sites, with a displaced O atom 1.4 Å from it, and a host atom on another element's site. Nearest to the guest are 3 O at 1.35 to 1.41 Å."}}, "hops": [{"hop": 1, "between": ["A", "B"], "largest_moves": "B by 1.2 Å and Sn by 1.2 Å", "r2SCAN_energies_along_it_eV": [0.0, 0.14, 0.76, 0.39, 0.24, 0.13, 0.1]}, {"hop": 2, "between": ["B", "B"], "largest_moves": "Sn by 1.6 Å", "r2SCAN_energies_along_it_eV": [0.09, 0.15, 0.27, 0.2, 0.11, 0.09]}, {"hop": 3, "between": ["B", "A"], "largest_moves": "B by 1.2 Å, O by 1.2 Å, Sn by 1.1 Å, O by 1.0 Å and O by 1.0 Å", "r2SCAN_energies_along_it_eV": [0.09, 0.18, 0.51, 1.18, 1.32, 0.5, 0.03, 0.0], "is_the_highest": true}], "a_sequence_of_hops_that_repeats": [1, 2, 3], "at_the_highest_saddle": "Nearest to the guest are 2 O at 1.42 Å and 1 O at 1.85 Å."}, "r2SCAN_as_relaxed_by_sites_in_the_supercell_eV": {"64": 0.75, "216": 1.32, "64, for the larger cell's form and saddle": 1.36}, "structures": {"about": "The cells are the host's r²SCAN ones. The atoms are those within 4.5 Å of the guest, in Å from it, as r²SCAN relaxed them. The saddle needn't lie beside the lowest form.", "space_group": "P4/nmm (129)", "conventional_cell_ang": [[3.808, 0.0, 0.0], [0.0, 3.808, 0.0], [0.0, 0.0, 4.94]], "supercell_ang": [[-11.423, 11.423, 0.0], [-11.423, -11.423, 0.0], [11.423, 0.0, 14.819]], "lowest_form": ["B 0.00 0.00 0.00", "O 0.52 -1.13 -0.57", "O -1.14 0.51 -0.55", "Sn 1.20 1.21 1.42", "Sn -1.43 -1.42 -1.79", "O 2.75 0.78 -0.10", "O 0.77 2.76 -0.10", "Sn 0.72 -3.07 0.79", "Sn -3.08 0.72 0.79", "Sn 2.80 -1.04 -1.40", "Sn -1.05 2.80 -1.40", "O -1.18 -3.09 -0.41", "O -3.10 -1.19 -0.43", "Sn -1.02 -1.02 3.55", "O 2.64 -2.92 -0.28", "O -2.92 2.64 -0.28", "Sn 2.70 2.71 -1.31", "Sn 0.75 0.75 -4.08", "Sn -3.07 -3.06 0.80"], "highest_saddle": ["B 0.00 0.00 0.00", "O 0.79 0.92 -0.73", "O -0.75 -1.00 -0.68", "O -1.55 0.98 0.21", "Sn 1.49 -1.13 1.39", "Sn -0.89 1.55 -1.86", "Sn -2.44 -0.96 0.83", "O 1.34 -2.84 -0.06", "O 3.10 -0.72 -0.06", "Sn -0.51 -2.96 -1.43", "O -0.63 3.25 -0.59", "Sn 1.18 3.09 0.76", "Sn 3.12 0.95 -1.44", "Sn -0.53 1.00 3.62", "Sn -2.29 2.99 0.91", "O -2.51 -2.95 -0.37", "O 2.98 2.79 -0.32", "O -4.17 -0.68 -0.38", "Sn 1.22 -0.83 -4.12", "Sn 3.18 -2.73 -1.27"]}, "notes_on_the_results": {"doubts": ["r²SCAN's barrier changed by +0.57 eV from the smaller supercell to the larger, so it may not be converged in the cell's size."]}, "warnings_in_any_run_including_those_set_aside": {"cutoff_below_recommended": "The cutoff of 420 eV is below the recommended 500 eV.", "lost_moment": "An atom or the cell lost its initial magnetic moment.", "neb_end_point": "The last end point is at least 0.635 eV higher than another geometry on the same side of the energy maximum, so the barrier from this end point is underestimated.", "barrier_in_doubt": "The path is highest at an end point, so it has no barrier, to the accuracy of force_tolerance.", "gap_may_close": "At image 4: The band gap may be spurious or overestimated because this calculation uses exact exchange with too few k-points."}, "run_times": ["a first look at one charge, with several r²SCAN relaxations side by side, in our DFT code (65 atoms): 304 s on 16 vCPUs (AMD EPYC).", "a stretch of the search, which is many r²SCAN relaxations and elastic bands, in our DFT code, 9 runs (65 to 217 atoms): 4,308 to 9,175 s each on 16 vCPUs (AMD EPYC).", "r²SCAN single point, in our DFT code, 2 runs (65 atoms): 16 to 20 s each on 16 vCPUs (AMD EPYC).", "r²SCAN single point, at the higher cutoff and on the finer mesh, in our DFT code, 4 runs (217 atoms): 327 to 445 s each on 16 vCPUs (AMD EPYC).", "relaxations in r²SCAN and then in HSE06, in our DFT code, 3 runs (65 atoms): 90 to 122 s each on 16 vCPUs (AMD EPYC).", "elastic bands in r²SCAN and then in HSE06, with their ends' relaxations, in our DFT code (65 atoms): 1,070 s on 16 vCPUs (AMD EPYC).", "HSE06 single point, in our DFT code (65 atoms): 51 s on 16 vCPUs (AMD EPYC).", "r²SCAN single points that test a closed shell against spin-polarised states, in our DFT code (217 atoms): 672 s on 16 vCPUs (AMD EPYC).", "r²SCAN and HSE06 single points that test a closed shell against spin-polarised states, in our DFT code, 2 runs (65 atoms): 330 to 357 s each on 16 vCPUs (AMD EPYC)."]}